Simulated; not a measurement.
{"formula": "BaLaGaO4", "space_group": "P2_12_12_1", "property": "vacancy", "of": {"defect": "Ba vacancy", "charge": 0}, "method": {"name": "r²SCAN supercell, relaxed in a fixed cell", "program": "dft", "known_error": "In 25 pure metals the vacancy's energy was 0.3 eV from the measured one on average and up to 1.1 eV off, and five vacancies other than O's in compounds with a gap were 0.2 to 1.1 eV too low; no alloy or metallic compound was checked, and of magnetic compounds only two oxides, whose O vacancies were 0.3 and 0.9 eV too high."}, "notes": ["It is in a supercell of 112 atoms that repeats every 12.4 Å.", "In the compound the chemical potential of Ba is at most its element's, and wherever it is lower, the vacancy costs less by as much.", "Only the neutral defect was calculated, though in a crystal with a gap a charged one may cost less.", "The remaining notes are on the crystal's structure and ground state.", "The gap in r²SCAN is typically 20 to 30% too narrow, by our tests."], "caution": "Some of these results are doubtful; see the notes after them.", "values": {"formation_energy_with_its_atom_put_in_its_element_eV": 9.08, "element_as": "bcc Ba (space group Im-3m)", "change_of_net_moment_muB": 0.0}, "structure": {"cell": {"a": 5.913, "b": 7.264, "c": 10.011}, "sites": [["Ba", "4a", 0.0096, 0.0812, 0.4206], ["La", "4a", 0.0146, 0.2469, 0.7997], ["Ga", "4a", 0.0143, 0.5317, 0.4158], ["O", "4a", 0.0016, 0.4007, 0.5746], ["O", "4a", 0.1474, 0.7516, 0.4633], ["O", "4a", 0.2416, 0.4421, 0.3044], ["O", "4a", 0.2456, 0.9879, 0.1808]], "relaxed_in": "r²SCAN", "starting_structure": "a measured one from the Crystallography Open Database"}, "ground_state": {"method": "r²SCAN", "program": "dft", "energy_above_hull_meV_per_atom": 0, "magnetic_order": "none"}, "notes_on_the_results": {"notes": ["With no atom moved, it would take 10.38 eV in a run without spin, and perhaps far less with spin.", "Relaxing moves the nearest atoms: 7 O by between 0.77 Å inwards and 0.27 Å outwards. That counts only the distance from the site, and the whole move is up to 1.58 Å. The distances that shorten by 0.4 Å or more, to under 3.6 Å, are 1 Ga–O from 2.94 to 2.07 Å, 1 O–O from 2.98 to 1.49 Å, 1 Ga–O from 4.15 to 2.83 Å, 1 O–O from 3.75 to 3.03 Å and 1 O–O from 4.15 to 3.43 Å. One further Ga atom moves by 0.6 Å.", "The crystal's gap in r²SCAN is 4.73 eV, and the vacancy leaves 2.0 empty states in it, about 4.2 eV above the valence band.", "A learned potential (PET-OMat) gave DFT its first guess, and found no other low minimum by pushing the atoms around this vacancy. Four further starting structures for DFT had a new bond between two of the vacancy's anions. One of those gave the lowest form. Also relaxed: the same site from its first guess, 0.02 eV higher (its largest move is O's 0.37 Å); the same site from a starting structure with bonded anions, 0.10 eV higher (its largest move is O's 1.24 Å and its shortest new contact is O–O at 1.50 Å); the same site from a starting structure with bonded anions, 0.49 eV higher (its largest move is O's 0.93 Å and its shortest new contact is O–O at 1.51 Å)."]}, "run_times": {"this_property": ["The learned potential PET-OMat, relaxations of a supercell with a vacancy (111 atoms, 1 defect position): 88 s on 16 vCPUs (AMD EPYC).", "r²SCAN relaxation in a fixed cell, 10 runs (4 k-points): from 67 s (111 atoms, 6 steps) to 7.8 min (111 atoms, spin-polarised, 18 steps) on 16 vCPUs (Intel Xeon), summing to 31 min.", "r²SCAN single point, 18 runs (111 atoms): from 35 s (4 k-points) to 8.0 min (16 k-points, spin-polarised) on 16 vCPUs (Intel Xeon), summing to 36 min.", "r²SCAN single point, 2 runs (28 atoms): 20 s (16 k-points) and 37 s (64 k-points) on 4 vCPUs (Intel Xeon 6975P-C).", "Together these used 18 vCPU-hours.", "Its runs, timed or not, include those on the perfect crystal, but not any shared ones behind its element's energy."]}}